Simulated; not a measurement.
{"formula": "MnS", "space_group": "F-43m", "property": "the optical frequencies, with the atoms that move in each", "method": {"name": "lattice dynamics at Γ, starting from the crystal as relaxed in r²SCAN+D3", "program": "our DFT code", "run_in": "r²SCAN+D3", "as_run": ["Our DFT code calculated the vibrations at Γ from displacements in r²SCAN+D3, for the relaxed crystal, in its magnetic order and averaged over that order's domains."], "in_general": "The harmonic frequencies at the zone centre of the primitive cell are calculated in the ground state's own method and magnetic order, for a metal or an insulator. They leave out the longitudinal shift, anharmonicity and the rest of the zone, so they can't show that a crystal is stable. Against 15 or more crystals' measurements, r²SCAN's and HSE06's highest frequency was typically 2 or 3% off, more if soft. Our DFT code gives the force constants, or VASP the forces on displaced atoms, from which our own scripts take them. The scripts impose the crystal's symmetry and the acoustic sum rule, and find the modes."}, "notes": ["Our DFT code calculated the vibrations at Γ from displacements in r²SCAN+D3, for the relaxed crystal, in its magnetic order and averaged over that order's domains."], "values": {"lowest_optical_vibration_at_Γ_in_cm⁻¹": 295, "highest_vibration_at_Γ_without_the_longitudinal_shift_in_cm⁻¹": 295}, "structure": {"cell": {"a": 5.504}, "sites": [["Mn", "4a", 0, 0, 0], ["S", "4c", 0.25, 0.25, 0.25]], "relaxed_in": "r²SCAN+D3", "starting_structure": "a measured one from the Crystallography Open Database"}, "notes_on_the_results": {"notes": ["Optical vibrations at Γ in cm⁻¹: 295 (×3). Its kinetic energy is 63% S and 37% Mn. In a polar crystal these are the transverse frequencies.", "Each element's frequency in cm⁻¹, if one of its atoms moved in every primitive cell, all in step, with the other atoms held, as a root mean square over sites and directions: Mn 179 and S 234. That leaves out the forces between an atom and its own copies, the nearest 3.9 Å away, so an atom that moved alone could be far faster. The root mean square of all the frequencies at Γ, with the three acoustic ones as zero, is 208 cm⁻¹."]}, "run_times": {"this_calculation": ["Our DFT code, r²SCAN+D3 finite-difference Γ-point phonons with their ground state (8 atoms, 5×5×5 k-mesh, spin-polarised): 97 s on 16 vCPUs (Intel Xeon)."]}}